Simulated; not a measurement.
{"material": "amorphous N₅₅Si₄₅ at 2.805 g/cm³", "nominal_atomic_percent": {"N": 55.0, "Si": 45.0}, "how_its_cells_were_made": "Learned potentials (NEPs) cooled 6 melts of about 100 atoms (starting temperature 4600 to 5300 K) at 9.3 to 35 K/ps, at the stated density. Of several coolings of each, the amorphous one of lowest energy was annealed by the learned potential PET-MAD. The amorphous ones were 2 from NEP89 and 3 from the NEP fitted to PBEsol. VASP, in r²SCAN+rVV10 without spin, then relaxed each glass's atoms at 0 K. Springs hindered gas molecules from forming while it was hot. The density is an input. So fast a quench leaves far more dangling bonds than a real film has, and the composition may really crystallise or unmix.", "remarks": ["Some of these results are doubtful; see the notes after them."], "cell": "Number 1 of 5. One cell's values scatter about the glass's.", "atoms_in_the_cell": {"N": 54, "Si": 44}, "structure": {"method": "A learned potential's quench, last relaxed in r²SCAN+rVV10 by our DFT code.", "cubic_cell_side_angstrom": 10.565, "positions_angstrom": {"N": [[1.11, 7.34, 9.2], [8.01, 0.18, 7.71], [8.01, 7.04, 0.36], [0.63, 8.87, 4.0], [0.29, 7.44, 1.51], [4.98, 7.35, 6.33], [4.7, 2.24, 6.71], [4.91, 10.08, 2.14], [8.96, 1.08, 10.35], [9.15, 4.81, 6.47], [10.15, 6.16, 3.98], [8.53, 8.1, 2.85], [5.38, 10.01, 6.87], [9.37, 8.96, 10.31], [6.49, 8.63, 9.17], [2.42, 5.52, 0.39], [3.47, 4.19, 4.48], [4.16, 6.97, 8.77], [7.62, 6.62, 5.23], [8.07, 2.97, 8.3], [2.77, 9.03, 7.68], [8.96, 9.93, 5.08], [7.69, 0.32, 2.54], [0.08, 7.18, 6.25], [2.86, 2.38, 8.49], [1.14, 0.24, 9.38], [8.79, 7.23, 8.11], [6.33, 0.84, 9.42], [1.24, 4.62, 5.44], [7.56, 2.19, 5.75], [3.74, 0.98, 10.55], [8.19, 5.39, 2.31], [9.91, 1.9, 6.3], [6.43, 9.0, 4.41], [7.76, 4.43, 10.55], [0.05, 9.36, 7.23], [1.47, 2.47, 0.6], [10.54, 4.94, 0.39], [5.8, 2.17, 1.44], [1.84, 0.7, 6.44], [2.2, 6.46, 3.49], [10.45, 0.22, 1.6], [5.25, 6.23, 3.89], [5.49, 6.49, 0.41], [5.6, 1.14, 4.27], [6.59, 5.43, 7.83], [5.41, 3.36, 9.43], [3.85, 9.54, 4.93], [0.85, 1.29, 3.73], [3.69, 8.72, 10.42], [3.85, 4.74, 7.28], [2.46, 9.85, 2.22], [9.47, 2.75, 1.92], [1.33, 3.88, 2.6]], "Si": [[8.51, 6.46, 3.59], [1.46, 4.17, 0.89], [0.95, 10.24, 2.91], [8.71, 3.15, 6.69], [4.33, 3.29, 8.12], [2.24, 1.57, 9.9], [8.0, 6.1, 6.92], [7.01, 4.12, 9.06], [6.43, 10.13, 8.23], [10.34, 8.83, 5.55], [3.79, 9.19, 3.22], [8.55, 0.71, 6.15], [1.44, 10.16, 7.73], [5.14, 7.8, 9.94], [4.91, 6.1, 7.52], [1.99, 4.79, 3.83], [2.96, 1.93, 6.8], [0.77, 1.61, 5.43], [5.43, 10.23, 5.13], [2.79, 4.09, 6.04], [0.6, 2.34, 2.25], [10.46, 7.71, 7.89], [9.07, 4.34, 1.15], [0.71, 7.26, 3.21], [6.06, 7.33, 4.94], [4.07, 5.62, 1.07], [10.24, 10.47, 10.38], [3.65, 10.1, 0.92], [4.08, 8.86, 6.55], [5.29, 1.8, 10.37], [9.19, 7.93, 1.2], [8.88, 1.16, 1.54], [7.94, 9.49, 3.66], [8.08, 7.99, 9.52], [7.94, 1.38, 9.0], [5.5, 3.92, 1.85], [10.45, 5.62, 5.58], [0.89, 6.43, 0.18], [5.98, 0.83, 2.56], [5.89, 2.49, 5.37], [3.85, 6.87, 2.97], [2.8, 7.97, 9.05], [6.96, 5.69, 0.98], [5.13, 4.42, 4.04]]}}, "density": {"method": "It's an input.", "g_per_cm3": 2.8}, "pressure": {"method": "The static pressure at that density, in r²SCAN+rVV10 by our DFT code.", "known_error": "It was within 1.5 GPa of VASP's in 19 films. It depends on the quench, and isn't a prediction of a deposited film's stress.", "gpa": -6.9}, "thermal_conductivity": {"method": "Calculated by the harmonic theory of Allen and Feldman, in r²SCAN+rVV10 without spin, by our plane-wave PAW DFT code. That relaxed the cell's atoms again at its volume, to 0.003 eV/Å, and found its force constants by perturbation theory, at 500 eV and the k-point (¼, ¼, ¼). They were interpolated to 4×4×4 wavevectors, with the long-ranged forces of the Born charges. A mode's diffusivity sums its couplings to the others by the heat flux, and we gave that sum's delta function a Gaussian's standard deviation of 1.8 meV, which is four spacings of the lower half of the modes. The modes have Bose–Einstein statistics, and the structure is frozen at every temperature. Anharmonicity, the long free paths of sound waves, any electrons' heat and a film's interfaces are left out.", "known_error": "It failed its check, and can read far too low. For 17 films of silicon nitride, silicon and carbon at room temperature, it gave a median 0.7 of the measured value, and 0.4 to 1.0 for eight in ten. It told them apart no better than one constant does. Hydrogenated silicon came out at a third of the measured value, and a bulk diamond-like carbon at under a tenth. Three carbon films read 0.8 to 1.5 at room temperature, and 0.4 to 0.9 at 100 K.", "cautions": ["Some of these results are doubtful; see the notes after them."], "at_300_k_w_per_m_k": 1.45, "along_x_y_and_z_at_300_k_w_per_m_k": [1.35, 1.46, 1.53], "by_temperature_w_per_m_k": {"100 K": 0.525, "150 K": 0.857, "200 K": 1.11, "250 K": 1.3, "300 K": 1.45, "400 K": 1.63, "500 K": 1.74, "600 K": 1.81}, "notes_on_the_results": {"cautions": ["In this cell, halving or doubling the Gaussian changes the value at 100 K by 23%."]}}, "dielectric_response": {"method": "Perturbation theory in r²SCAN+rVV10 by our DFT code, on a shifted 2×2×2 mesh, with the ions' part from the harmonic modes at Γ. One soft mode can dominate that part in a cell.", "known_error": "These weren't checked against measurements, and defect levels in a quenched cell's gap can inflate them. In 16 cells the electronic constant was a median 7% above that of a method in VASP, and the static one 11%.", "electronic_dielectric_constant": 4.46, "static_dielectric_constant": 8.63, "mean_born_charges_e": {"N": -2.54, "Si": 3.11}}, "notes_on_the_results": {"remarks": ["1 of the 6 melts ended with crystallites or stacked layers, and is left out."]}, "run_times": ["r²SCAN+rVV10 relaxation, perturbation theory with a field and Allen–Feldman sums in our DFT code (98 atoms): 667 s on 16 vCPUs (AMD EPYC)."]}